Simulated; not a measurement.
{"material": "amorphous SiO₂/largely crystalline HfO₂ with an oxide layer of 75% Ge and 25% Pa", "family": "dipole layers between amorphous silica and largely crystalline hafnia", "design": {"dopant": "Pa", "codopant": "Ge", "share": 75}, "added_cations_1e14_per_cm2": {"Ge": 5.44, "Pa": 1.81}, "method": "Learned potentials made this structure. NEP89 quenched the two films, and PET-MAD relaxed them, and then, with every mass set to 25 u, melted the middle of the stack at 5000 K, held it at 3200 K for 4.5 ps, cooled it to 1400 K in 9 ps and then to 100 K, and relaxed it. r²SCAN at 500 eV (PAW, Γ point, dipole correction) then relaxed it for up to 12 steps, towards 0.12 eV/Å. Atoms tagged 0 stayed where the potentials put them, and those tagged 2 moved as one body. The undoped stacks' and crystalline oxides' values were calculated beforehand in the DFT code, with the same PAW files. A threshold shift is the vacuum step of a blank, which is the same stack with a layer of HfO₂, less this stack's.", "check_against_measurements": "This method missed its check: for six elements, differences between mean shifts were 0.32 V off, where 0.25 was allowed and predicting no change gives 0.44. That supports a large change's direction, and not its size. The other quantities are unchecked. No measured shift was compared for Ge. No measured shift was compared for Pa.", "limits": "There is no silicon channel, gate metal or fixed charge, and the layer was put at the interface by hand. The potentials have no explicit long-range electrostatics. PET-MAD's energies favour large dipoles more than r²SCAN's do, so it probably exaggerates differences between layers. The slab's free faces can set its gap. The melt's height is fixed by an assumed volume for each oxide, which the added thickness mostly repeats.", "note": "This is one small glass. Its step scatters from glass to glass by 0.6 to 1.2 V, depending on the layer, so only the mean of many is a prediction. A state's shares are as the DFT code divides it among the atoms, and another division would give other shares.", "zero_of_the_shifts": "The blank only adds HfO₂ to HfO₂, which should shift nothing, yet its vacuum step lies 0.26 ± 0.05 V from that of the stack with no layer, for an unknown cause. So the zero of these shifts is unsure by about that much, and those from the blank were mostly more negative than the measured ones. This layer's mean shift is negative from the blank and positive from the stack with no layer, so the calculation doesn't show which way it moves a threshold.", "threshold_shift_of_all_cells_V": {"mean": -0.126, "standard_error": 0.066, "cells": 125, "mean_from_the_stack_with_no_layer": 0.135}, "r2SCAN": {"vacuum_step_hafnia_less_silica_eV": -1.105, "slab_gap_eV": 2.833, "highest_filled_state_shares": {"O": 0.95, "Si": 0.0, "Hf": 0.05, "Ge": 0.0, "Pa": 0.0}, "lowest_empty_state_shares": {"O": 0.09, "Si": 0.0, "Hf": 0.0, "Ge": 0.0, "Pa": 0.9}, "threshold_shift_V": 0.079, "largest_force_left_eV_per_angstrom": 0.708, "dopants": {"Ge": {"effective_coordination_number": 4.2, "oxygen_bond_angstrom": 1.777, "share_of_its_oxygens_on_Si": 0.36, "share_of_its_oxygens_on_Hf": 0.52}, "Pa": {"effective_coordination_number": 5.39, "oxygen_bond_angstrom": 2.189, "share_of_its_oxygens_on_Si": 0.27, "share_of_its_oxygens_on_Hf": 0.55}}, "Si_O_Si_bridges": 40, "oxygens_on_one_Si": 16, "O_O_bonds": 0}, "structure_from_the_learned_potentials": {"cell_angstrom": [10.5, 10.5, 29.0], "elements": "O Si O Si O O O O O O Si O Si O O O O Si O Si O O O Si O O Si O O O O Si Si Si O O Si O Si O O O O O O O Si Si Si O Si O Si Si O Si O O O O Si O Si Si O O O O O O Si O O Hf O O O O O O O Hf O O Hf O O Hf Hf Hf Hf O O O O O Hf O O O O O Hf O Hf Hf Hf O Hf O Hf Hf O O O Hf O Hf Hf O O O O Hf O O O O O O Hf O O Hf O O Hf O O Hf Hf O O O O O O O O O Ge Ge Ge O O Ge O O Ge O Pa Pa Ge O O O O O O", "tags": "1000110001011011010110111001100111110001110011100010011110000100000001001121121222111222111222112121122121211221121121122122122221122211211222111111111111111111111111111", "positions_angstrom": [[1.293, 3.732, 9.653], [8.499, 0.38, 6.329], [6.005, 5.307, 7.921], [9.253, 5.872, 6.864], [4.206, 1.797, 10.568], [6.961, 3.458, 9.723], [2.183, 1.842, 8.11], [8.112, 10.235, 7.772], [0.698, 2.908, 6.189], [6.363, 8.949, 9.278], [9.8, 2.844, 7.036], [9.424, 3.603, 10.549], [1.035, 2.183, 9.19], [5.594, 0.103, 7.303], [3.157, 3.566, 12.063], [2.374, 9.476, 18.302], [1.512, 9.627, 7.778], [5.888, 8.811, 10.829], [10.091, 1.973, 8.373], [9.184, 6.687, 9.732], [4.59, 4.378, 9.878], [7.318, 10.379, 5.317], [6.536, 0.951, 9.679], [4.024, 4.767, 11.362], [7.138, 8.968, 11.847], [7.854, 5.862, 6.032], [1.434, 7.113, 6.015], [9.702, 8.89, 12.998], [2.758, 8.301, 9.732], [1.994, 0.681, 5.749], [9.397, 4.352, 7.403], [8.504, 8.156, 12.17], [8.367, 1.754, 16.099], [0.297, 4.466, 10.697], [1.319, 3.206, 14.562], [4.896, 7.572, 11.093], [5.011, 2.874, 6.114], [5.503, 6.865, 5.814], [4.252, 7.87, 5.822], [7.939, 5.767, 10.23], [7.922, 6.825, 12.967], [1.349, 1.401, 10.597], [9.069, 6.907, 8.127], [4.816, 9.271, 5.106], [9.137, 7.989, 10.664], [0.073, 5.956, 10.133], [7.955, 4.212, 10.721], [2.5, 8.381, 8.17], [2.096, 2.129, 6.505], [8.59, 2.023, 6.307], [3.25, 7.574, 11.092], [5.71, 4.23, 5.533], [5.738, 3.947, 8.797], [0.836, 4.566, 13.845], [7.589, 4.146, 12.294], [5.545, 1.002, 10.964], [0.652, 4.398, 12.249], [1.685, 7.072, 7.634], [0.053, 6.23, 5.896], [9.991, 10.393, 6.023], [1.025, 9.971, 6.248], [2.954, 5.984, 11.146], [6.66, 10.376, 8.484], [6.28, 5.552, 6.32], [3.852, 8.416, 7.288], [5.303, 1.534, 5.232], [3.381, 3.003, 6.08], [5.571, 2.79, 7.659], [1.128, 8.597, 5.42], [6.553, 9.868, 14.579], [5.718, 0.02, 5.679], [2.946, 6.941, 5.329], [3.663, 6.418, 16.161], [6.264, 0.217, 19.395], [6.366, 9.263, 22.074], [1.639, 4.154, 17.268], [0.83, 5.082, 20.291], [6.364, 4.016, 22.076], [5.118, 1.719, 14.743], [8.117, 3.69, 23.887], [8.116, 8.942, 23.887], [4.614, 5.131, 22.369], [6.66, 5.297, 14.842], [7.048, 3.331, 19.377], [10.01, 1.308, 19.756], [9.865, 9.264, 22.071], [1.123, 1.248, 23.834], [8.115, 10.379, 22.361], [2.814, 0.957, 19.156], [2.84, 8.285, 19.89], [0.053, 6.913, 19.845], [9.868, 1.29, 21.88], [4.617, 1.248, 23.833], [2.863, 4.017, 22.076], [0.638, 6.782, 16.444], [9.652, 3.163, 19.262], [4.617, 10.378, 22.362], [4.4, 10.212, 20.146], [1.114, 3.688, 23.894], [4.802, 3.852, 17.209], [6.374, 1.469, 12.265], [6.366, 6.54, 21.884], [2.865, 7.794, 23.466], [8.304, 5.72, 20.11], [2.865, 2.541, 23.461], [5.485, 5.768, 16.419], [9.866, 2.544, 23.462], [8.761, 5.274, 17.518], [1.151, 2.466, 16.404], [1.111, 8.941, 23.888], [1.115, 5.129, 22.369], [2.305, 4.59, 19.069], [1.95, 5.758, 14.064], [2.868, 1.294, 21.874], [4.928, 1.946, 18.973], [9.289, 6.26, 15.918], [4.611, 3.688, 23.89], [6.439, 7.047, 19.747], [7.176, 9.254, 16.324], [9.869, 4.013, 22.075], [8.108, 1.251, 23.831], [1.17, 0.246, 20.293], [1.122, 6.501, 23.838], [1.114, 10.38, 22.361], [6.922, 8.808, 19.087], [2.87, 6.544, 21.882], [2.864, 9.269, 22.079], [9.865, 6.54, 21.884], [8.117, 6.5, 23.84], [9.941, 5.153, 14.465], [5.018, 1.82, 16.696], [6.364, 1.291, 21.875], [4.617, 8.938, 23.887], [6.366, 7.792, 23.466], [0.468, 0.897, 17.932], [2.0, 2.68, 19.521], [9.866, 7.796, 23.463], [4.239, 4.559, 19.958], [10.009, 8.388, 18.496], [6.364, 2.543, 23.459], [8.117, 5.13, 22.367], [4.616, 6.498, 23.844], [6.389, 7.476, 16.585], [5.835, 0.019, 17.406], [2.436, 8.374, 12.255], [8.97, 8.244, 15.896], [4.594, 7.405, 19.94], [7.025, 2.342, 16.779], [5.157, 5.272, 12.443], [9.674, 2.637, 16.337], [8.429, 4.337, 18.955], [5.418, 3.787, 18.929], [2.775, 1.919, 11.576], [4.931, 10.038, 11.248], [1.078, 8.14, 20.819], [6.516, 1.023, 13.949], [8.616, 0.219, 16.725], [1.943, 8.49, 15.095], [6.782, 5.45, 13.111], [6.114, 5.574, 18.393], [1.22, 9.69, 13.396], [0.378, 9.422, 16.985], [2.121, 6.76, 15.468], [0.719, 0.236, 15.237], [2.507, 0.801, 12.89], [2.99, 1.505, 17.101], [1.969, 6.738, 18.886], [8.21, 0.43, 20.068], [8.069, 1.643, 14.478]]}, "structure_after_r2SCAN": {"cell_angstrom": [10.5, 10.5, 29.0], "elements": "O Si O Si O O O O O O Si O Si O O O O Si O Si O O O Si O O Si O O O O Si Si Si O O Si O Si O O O O O O O Si Si Si O Si O Si Si O Si O O O O Si O Si Si O O O O O O Si O O Hf O O O O O O O Hf O O Hf O O Hf Hf Hf Hf O O O O O Hf O O O O O Hf O Hf Hf Hf O Hf O Hf Hf O O O Hf O Hf Hf O O O O Hf O O O O O O Hf O O Hf O O Hf O O Hf Hf O O O O O O O O O Ge Ge Ge O O Ge O O Ge O Pa Pa Ge O O O O O O", "tags": "1000110001011011010110111001100111110001110011100010011110000100000001001121121222111222111222112121122121211221121121122122122221122211211222111111111111111111111111111", "positions_angstrom": [[1.298, 3.753, 9.633], [8.499, 0.38, 6.329], [6.005, 5.307, 7.921], [9.253, 5.872, 6.864], [4.062, 1.744, 10.421], [6.988, 3.491, 9.702], [2.183, 1.842, 8.11], [8.112, 10.235, 7.772], [0.698, 2.908, 6.189], [6.375, 8.963, 9.282], [9.8, 2.844, 7.036], [9.438, 3.64, 10.555], [1.027, 2.198, 9.18], [5.594, 0.103, 7.303], [3.124, 3.548, 12.026], [1.938, 9.971, 18.031], [1.512, 9.627, 7.778], [5.913, 8.859, 10.838], [10.091, 1.973, 8.373], [9.18, 6.718, 9.718], [4.592, 4.341, 9.877], [7.318, 10.379, 5.317], [6.489, 0.995, 9.617], [4.001, 4.737, 11.341], [7.169, 9.074, 11.837], [7.854, 5.862, 6.032], [1.434, 7.113, 6.015], [9.752, 8.848, 12.943], [2.8, 8.298, 9.728], [1.994, 0.681, 5.749], [9.397, 4.352, 7.403], [8.516, 8.233, 12.122], [8.037, 2.166, 15.958], [0.307, 4.519, 10.66], [1.068, 3.466, 14.568], [4.966, 7.582, 11.103], [5.011, 2.874, 6.114], [5.503, 6.865, 5.814], [4.252, 7.87, 5.822], [7.95, 5.798, 10.249], [7.891, 6.934, 12.97], [1.279, 1.42, 10.591], [9.069, 6.907, 8.127], [4.816, 9.271, 5.106], [9.112, 8.03, 10.618], [0.082, 5.995, 10.06], [7.966, 4.237, 10.717], [2.5, 8.381, 8.17], [2.096, 2.129, 6.505], [8.59, 2.023, 6.307], [3.321, 7.564, 11.074], [5.71, 4.23, 5.533], [5.738, 3.947, 8.797], [0.622, 4.812, 13.806], [7.577, 4.218, 12.287], [5.445, 1.055, 10.849], [0.659, 4.568, 12.206], [1.685, 7.072, 7.634], [0.053, 6.23, 5.896], [9.991, 10.393, 6.023], [1.025, 9.971, 6.248], [2.986, 5.986, 11.099], [6.66, 10.376, 8.484], [6.28, 5.552, 6.32], [3.852, 8.416, 7.288], [5.303, 1.534, 5.232], [3.381, 3.003, 6.08], [5.571, 2.79, 7.659], [1.128, 8.597, 5.42], [6.23, 10.261, 14.485], [5.718, 0.02, 5.679], [2.946, 6.941, 5.329], [3.305, 6.811, 16.257], [5.724, 0.71, 19.083], [5.846, 9.815, 21.681], [1.344, 5.094, 16.795], [0.383, 5.605, 19.886], [5.843, 4.568, 21.682], [4.858, 2.162, 14.416], [7.596, 4.242, 23.493], [7.596, 9.493, 23.494], [4.094, 5.682, 21.976], [6.63, 5.641, 14.786], [6.596, 3.784, 19.096], [9.438, 1.7, 19.31], [9.344, 9.816, 21.678], [0.602, 1.8, 23.441], [7.594, 10.931, 21.968], [2.281, 1.417, 18.73], [2.393, 8.798, 19.599], [-0.459, 7.441, 19.475], [9.348, 1.841, 21.487], [4.096, 1.8, 23.44], [2.342, 4.569, 21.683], [-0.064, 7.202, 16.256], [9.196, 3.597, 18.918], [4.096, 10.93, 21.969], [3.865, 10.658, 19.788], [0.593, 4.24, 23.501], [4.417, 4.24, 16.887], [6.24, 1.685, 12.088], [5.845, 7.092, 21.491], [2.344, 8.346, 23.072], [7.83, 6.2, 19.725], [2.344, 3.093, 23.068], [5.103, 6.154, 16.167], [9.345, 3.095, 23.069], [8.239, 5.676, 17.127], [0.796, 3.089, 16.483], [0.59, 9.493, 23.495], [0.595, 5.68, 21.975], [1.949, 5.282, 18.741], [1.676, 6.017, 14.151], [2.347, 1.846, 21.481], [4.422, 2.399, 18.693], [8.658, 6.589, 15.438], [4.091, 4.24, 23.496], [5.968, 7.521, 19.357], [6.781, 9.629, 16.263], [9.348, 4.565, 21.682], [7.588, 1.803, 23.438], [0.656, 0.876, 19.935], [0.601, 7.052, 23.445], [0.594, 10.932, 21.968], [6.442, 9.285, 18.665], [2.349, 7.096, 21.488], [2.343, 9.82, 21.686], [9.344, 7.092, 21.491], [7.597, 7.052, 23.446], [9.664, 5.378, 14.289], [4.604, 2.248, 16.341], [5.843, 1.842, 21.482], [4.096, 9.489, 23.494], [5.846, 8.344, 23.073], [0.153, 1.309, 17.592], [1.537, 3.314, 18.627], [9.345, 8.348, 23.07], [3.802, 5.029, 19.65], [9.43, 9.03, 18.296], [5.843, 3.094, 23.066], [7.597, 5.682, 21.973], [4.095, 7.049, 23.45], [5.974, 7.86, 16.326], [5.328, 0.482, 17.125], [2.58, 8.342, 12.285], [8.49, 8.638, 15.68], [4.113, 7.831, 19.512], [6.647, 2.706, 16.588], [5.109, 5.249, 12.441], [9.322, 3.084, 16.205], [7.965, 4.782, 18.596], [4.954, 4.183, 18.629], [2.721, 1.912, 11.542], [4.934, 10.073, 11.225], [0.579, 8.663, 20.45], [6.283, 1.365, 13.792], [8.263, 0.642, 16.64], [1.627, 8.582, 15.167], [6.737, 5.531, 13.036], [5.663, 5.98, 18.102], [1.29, 9.612, 13.375], [-0.098, 9.709, 16.652], [1.59, 6.745, 15.758], [0.272, 0.239, 14.85], [2.494, 0.8, 12.852], [2.595, 1.903, 16.684], [1.462, 7.322, 18.476], [7.661, 0.872, 19.74], [7.807, 2.019, 14.339]]}, "run_times": ["melt and quench of 2 cells with the learned potential PET-MAD, 64 runs (169 atoms): 3,075 to 6,263 s each on 4 vCPUs (AMD EPYC, Intel Xeon).", "r²SCAN relaxation, 128 runs (169 atoms): 196 to 2,552 s each on 16 vCPUs (AMD EPYC, Intel Xeon).", "HSE06 single point, 4 runs (169 atoms): 433 to 587 s each on 16 vCPUs (AMD EPYC)."]}